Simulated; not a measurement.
{"formula": "Sr2ScPd3As4", "space_group": "P-4m2", "property": "plasma frequency and Fermi velocity", "method": {"name": "r²SCAN", "program": "The DFT code and BoltzTraP2 26.3.1", "known_error": "In our tests on 28 metals, its plasma frequencies missed the measured ones by 13% in the median and were mostly too high, most of all in the magnets Fe and FeSn, at 1.7 and 2.6 times the measured."}, "notes": ["BoltzTraP2 interpolated the bands from 12028 irreducible k-points. The sums over the Fermi surface are at 300 K, without spin–orbit coupling. The plasma frequency is Drude's, unscreened. All electrons are taken to have one mean free path λ, which isn't calculated. Correlations that make electrons heavier are left out."], "structure": {"cell": {"a": 4.413, "c": 10.725}, "sites": [["Sr", "2g", 0, 0.5, 0.2668], ["Sc", "1a", 0, 0, 0], ["Pd", "1b", 0.5, 0.5, 0], ["Pd", "2g", 0, 0.5, 0.6141], ["As", "1c", 0.5, 0.5, 0.5], ["As", "1d", 0, 0, 0.5], ["As", "2g", 0, 0.5, 0.8576]], "relaxed_in": "r²SCAN", "starting_structure": "a calculated one from the Alexandria database"}, "values": {"plasma_frequency_eV": 2.99, "rms_fermi_velocity_1e5_m_per_s": 4.34, "resistivity_times_mean_free_path_1e-16_ohm_m2": 28.4, "lowest_plasma_frequency_eV": 1.16, "highest_plasma_frequency_eV": 3.57, "resistivity_times_mean_free_path_along_best_axis_1e-16_ohm_m2": 20.8, "resistivity_times_mean_free_path_along_worst_axis_1e-16_ohm_m2": 104}, "ground_state": {"method": "r²SCAN", "program": "dft", "energy_above_hull_meV_per_atom": 76, "magnetic_order": "none"}, "notes_on_the_results": {"notes": ["The plasma frequency is 3.57 eV in the ab plane and 1.16 along c, with a root mean square of 2.99. On their own k-mesh, these sums have 0.38 states per eV and atom at the Fermi level.", "The resistivity times λ is 20.8 × 10⁻¹⁶ Ω m² in the ab plane and 104 along c, with a harmonic mean of 28.4."]}, "run_times": {"this_property": ["r²SCAN single point with band energies (10 atoms, 256 k-points, bands at 50 k-points): 28 s on 4 vCPUs (AMD EPYC).", "r²SCAN single point with band energies, 23 runs (10 atoms, 256 k-points): from 19 s (bands at 252 k-points) to 66 s (bands at 1,452 k-points) on 16 vCPUs (AMD EPYC), summing to 17 min.", "BoltzTraP2, band interpolation and Boltzmann transport, 5 runs (10 atoms, 6 bands): from 5 s (50 irreducible k-points) to 21 s (1,560 irreducible k-points) on 4 vCPUs (AMD EPYC), summing to 45 s.", "BoltzTraP2, band interpolation and Boltzmann transport, 2 runs (10 atoms, 6 bands): 90 s (4,356 irreducible k-points) and 12 min (12,028 irreducible k-points) on 32 vCPUs.", "Together these used 12 vCPU-hours."]}}